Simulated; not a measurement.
{"formula": "FePS3", "space_group": "P-1", "property": "the optical frequencies, with the atoms that move in each", "method": {"name": "lattice dynamics at Γ, starting from the crystal as relaxed in PBE+D3", "program": "our DFT code", "run_in": "PBE+D3", "as_run": ["Our DFT code calculated the vibrations at Γ by perturbation theory in PBE+D3, for the relaxed crystal, in its magnetic order."], "in_general": "The harmonic frequencies at the zone centre of the primitive cell are calculated in the ground state's own method and magnetic order, for a metal or an insulator. They leave out the longitudinal shift, anharmonicity and the rest of the zone, so they can't show that a crystal is stable. Against 15 or more crystals' measurements, r²SCAN's and HSE06's highest frequency was typically 2 or 3% off, more if soft. Our DFT code gives the force constants, or VASP the forces on displaced atoms, from which our own scripts take them. The scripts impose the crystal's symmetry and the acoustic sum rule, and find the modes."}, "notes": ["Our DFT code calculated the vibrations at Γ by perturbation theory in PBE+D3, for the relaxed crystal, in its magnetic order."], "caution": "Some of these results are doubtful; see the notes after them.", "values": {"lowest_optical_vibration_at_Γ_in_cm⁻¹": 55, "highest_vibration_at_Γ_without_the_longitudinal_shift_in_cm⁻¹": 557}, "structure": {"cell": {"a": 5.857, "b": 5.899, "c": 6.578, "alpha": 72.5, "beta": 82.02, "gamma": 60.84}, "sites": [["Fe", "2i", 0.1499, 0.1442, 0.4981], ["P", "2i", 0.4926, 0.4488, 0.6753], ["S", "2i", 0.1545, 0.4248, 0.748], ["S", "2i", 0.1717, 0.912, 0.2395], ["S", "2i", 0.4945, 0.7614, 0.7474]], "relaxed_in": "PBE+D3", "starting_structure": "a measured one from the Crystallography Open Database"}, "notes_on_the_results": {"notes": ["Optical vibrations at Γ in cm⁻¹, each with the element that has the largest share of its kinetic energy: 55 (73% Fe), 90 (48% Fe), 120 (52% S), 131 (66% S), 145 (77% Fe), 147 (44% S), 160 (46% Fe), 162 (68% S), 170 (55% S), 202 (67% S), 208 (91% S), 210 (100% S), 213 (68% S), 220 (83% S), 229 (82% S), 242 (87% S), 247 (86% S), 256 (70% S), 257 (83% S), 268 (83% S), 358 (82% S), 422 (77% S), 529 (68% P), 546 (70% P), 546 (59% P), 552 (64% P), 557 (59% P). In a polar crystal these are the transverse frequencies.", "Each element's frequency in cm⁻¹, if one of its atoms moved in every primitive cell, all in step, with the other atoms held, as a root mean square over sites and directions: Fe 144, P 427 and S 273. The root mean square of all the frequencies at Γ, with the three acoustic ones as zero, is 292 cm⁻¹."], "on_the_method": {"caveats": ["D3's coefficients change steeply with this crystal's size, which may have given it a false cell, energy, modulus or magnetic order."]}}, "run_times": {"this_calculation": ["Our DFT code, PBE+D3 DFPT Γ-point phonons with their ground state, 2 runs (20 atoms, spin-polarised): 21 min (112 k-points) and 13 h (432 k-points) on 16 vCPUs."]}}